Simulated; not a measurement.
{"formula": "Mg2Si", "space_group": "Fm-3m", "property": "the optical frequencies, with the atoms that move in each", "method": {"name": "lattice dynamics at Γ, starting from the crystal as relaxed in HSEsol", "program": "our DFT code", "run_in": "HSEsol", "as_run": ["Our DFT code calculated the vibrations at Γ by perturbation theory in HSEsol, for the relaxed crystal."], "in_general": "The harmonic frequencies at the zone centre of the primitive cell are calculated in the ground state's own method and magnetic order, for a metal or an insulator. They leave out the longitudinal shift, anharmonicity and the rest of the zone, so they can't show that a crystal is stable. Against 15 or more crystals' measurements, r²SCAN's and HSE06's highest frequency was typically 2 or 3% off, more if soft. Our DFT code gives the force constants, or VASP the forces on displaced atoms, from which our own scripts take them. The scripts impose the crystal's symmetry and the acoustic sum rule, and find the modes."}, "notes": ["Our DFT code calculated the vibrations at Γ by perturbation theory in HSEsol, for the relaxed crystal."], "structure": {"cell": {"a": 6.31}, "sites": [["Mg", "8c", 0.25, 0.25, 0.25], ["Si", "4a", 0, 0, 0]], "relaxed_in": "HSEsol", "starting_structure": "a measured one from the Crystallography Open Database"}, "values": {"lowest_optical_vibration_at_Γ_in_cm⁻¹": 266, "highest_vibration_at_Γ_without_the_longitudinal_shift_in_cm⁻¹": 286}, "notes_on_the_results": {"notes": ["Optical vibrations at Γ in cm⁻¹, each with the element that has the largest share of its kinetic energy: 266 (×3, 100% Mg), 286 (×3, 63% Si). In a polar crystal these are the transverse frequencies.", "Each element's frequency in cm⁻¹, if one of its atoms moved in every primitive cell, all in step, with the other atoms held, as a root mean square over sites and directions: Mg 225 and Si 228. The root mean square of all the frequencies at Γ, with the three acoustic ones as zero, is 226 cm⁻¹."]}, "run_times": {"this_calculation": ["Our DFT code, HSEsol DFPT Γ-point phonons with their ground state (3 atoms, 6×6×6 k-mesh): 2.2 min on 16 vCPUs (Intel Xeon)."]}}